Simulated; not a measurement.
{"formula": "Cs2Se4S", "space_group": "P-1", "property": "band gap", "method": {"name": "HSE06, without phonons or spin–orbit coupling, but for the values that name the coupling", "program": "dft", "known_error": "In our tests on 150 semiconductors to which it gave 1 to 4 eV, HSE06 missed the measured gap by 0.3 eV on average, and was up to about 1 eV too narrow in ionic ones."}, "notes": ["HSE06's band edges were sought on its k-mesh, at points where the ground state's bands lie at or near their edges, and where its own levels pointed to a narrower gap. So a place that symmetry doesn't fix is usually taken from those bands, and is only rough.", "Coordinates of k are in the reciprocal axes of the conventional cell."], "caution": "The crystal's structure or ground state is in some doubt; see the notes after the results.", "structure": {"cell": {"a": 7.133, "b": 7.914, "c": 9.403, "alpha": 108.14, "beta": 103.15, "gamma": 100.7}, "sites": [["Cs", "2i", 0.218, 0.1802, 0.3673], ["Cs", "2i", 0.2588, 0.5767, 0.8033], ["Se", "2i", 0.0783, 0.2372, 0.9513], ["Se", "2i", 0.2542, 0.5117, 0.167], ["Se", "2i", 0.2405, 0.7849, 0.5002], ["Se", "2i", 0.4089, 0.066, 0.7198], ["S", "2i", 0.2913, 0.0603, 0.9222]], "relaxed_in": "r²SCAN+rVV10", "starting_structure": "a calculated one from the Alexandria database"}, "values": {"band_gap_eV": 1.46, "gap_type": "indirect", "valence_top_at": "near k = (0.12, 0.17, −0.31)", "conduction_bottom_at": "near k = (0.19, −0.17, 0.17)", "least_direct_gap_eV": 1.5, "least_direct_gap_at": "near k = (0.13, −0.17, 0.17)", "band_gap_with_spin_orbit_eV": 1.46}, "ground_state": {"method": "r²SCAN+rVV10", "program": "dft", "energy_above_hull_meV_per_atom": 30, "band_gap_eV": 0.87, "magnetic_order": "none"}, "notes_on_the_results": {"notes": ["At their nearest, the two edges' k-points lie 0.27 Å⁻¹ apart.", "Spin–orbit coupling doesn't change the gap in r²SCAN on this structure, and so is taken not to change HSE06's.", "The remaining notes are on the crystal's structure and ground state.", "The crystal's relaxation moved far from the starting structure."]}, "run_times": {"this_property": ["HSE06 single point with band energies (14 atoms, 36 k-points, bands at 9 k-points): 44 s on 32 vCPUs (Intel Xeon).", "r²SCAN single point (14 atoms, 36 k-points): 30 s on 4 vCPUs (Intel Xeon).", "r²SCAN single point (14 atoms, 96 k-points): 22 s on 16 vCPUs (Intel Xeon).", "r²SCAN single point with band energies, 2 runs (14 atoms, 60 k-points): 23 s (bands at 53 k-points) and 49 s (bands at 190 k-points) on 16 vCPUs (Intel Xeon).", "r²SCAN+SOC single point with band energies (14 atoms, 36 k-points, with a search for the band edges over many further k-points): 58 s on 16 vCPUs (Intel Xeon).", "Together these used 66 vCPU-minutes.", "Of these, the runs added for a study of the band edges with spin–orbit coupling (methods run: r²SCAN, r²SCAN+SOC) used 43 vCPU-minutes.", "A calculation may also rest on runs that weren't added for it."]}}